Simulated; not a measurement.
{"formula": "CdTi(SO4)3", "space_group": "R3c", "property": "spin–orbit splittings at the band edges", "method": {"name": "r²SCAN with spin–orbit coupling", "program": "dft", "known_error": "In our tests on 11 semiconductors with no atom heavier than tellurium, r²SCAN's split-off energies were typically 5% under the measured ones (in Carrier and Wei, arXiv:cond-mat/0403409), while its gaps are usually too narrow, and its spin splittings have had only one test against measurement (Sakano et al., arXiv:1205.3005)."}, "notes": ["The bands, and so the gap, were made self-consistent with spin–orbit coupling, with no atom moved.", "Coordinates of k are in the reciprocal axes of the conventional cell.", "The remaining notes are on the crystal's structure and ground state.", "The gap in r²SCAN is typically 20 to 30% too narrow, by our tests."], "caution": "The crystal's structure or ground state is in some doubt; see the notes after the results.", "values": {"r²SCAN_gap_without_the_coupling_eV": 2.82, "r²SCAN_gap_with_the_coupling_eV": 2.81, "valence_top_at": "near k = (0, 0, 0.75)", "conduction_bottom_at": "Γ", "valence_spin_splitting_meV": 2, "conduction_spin_splitting_meV": 0, "conduction_spin_splitting_coefficient_α_eV_Å": "under 0.05"}, "structure": {"cell": {"a": 8.157, "c": 24.498}, "sites": [["Cd", "6a", 0, 0, 0.016], ["Ti", "6a", 0, 0, 0.2084], ["S", "18b", 0.0542, 0.3645, 0.2816], ["O", "18b", 0.0655, 0.2602, 0.9683], ["O", "18b", 0.0901, 0.2426, 0.5766], ["O", "18b", 0.0933, 0.2221, 0.2546], ["O", "18b", 0.1919, 0.4416, 0.3287]], "relaxed_in": "r²SCAN", "starting_structure": "a guess, made by putting other elements into another crystal's structure, and relaxing or resizing it with learned potentials"}, "ground_state": {"method": "r²SCAN", "program": "dft", "energy_above_hull_meV_per_atom": 0, "magnetic_order": "none"}, "notes_on_the_results": {"notes": ["Without the coupling, neither edge is a threefold level that lies clear of the other bands, so no split-off energy is given.", "Spins at the valence edge: the band's two branches lie 2.5 meV apart. The edge lies 0.192 Å⁻¹ from Γ, where time reversal makes them meet, and 27 meV higher than the band there. That is more than the splitting, so the edge has been moved by something else, and no linear coefficient describes it.", "Spins at the conduction edge: the band's two branches lie within 1 meV of each other. Near Γ they have no splitting that is linear in k, or one with a coefficient under 0.05 eV Å.", "The remaining notes are on the crystal's structure and ground state.", "The crystal's relaxation moved far from the starting structure."]}, "run_times": {"this_property": ["r²SCAN+SOC single point with band energies (34 atoms, 25 k-points, with a search for the band edges over many further k-points): 84 s on 16 vCPUs (Intel Xeon)."]}}